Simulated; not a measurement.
{"formula": "Y8P3SeS4", "space_group": "R-3m", "property": "orbital make-up of the electronic states", "method": {"name": "r²SCAN, with Löwdin's projections of the states", "program": "our DFT code", "known_error": "In our tests on 61 crystals, our DFT code and VASP agreed within 0.05 eV on a centre and 1 point on a share nine times in ten, but another choice of orbitals often changes a share by 10 to 60% of itself, and typically moves a centre by 0.1 eV, or by 0.3 for an early metal's d and 0.7 for a metal's p."}, "notes": ["Our DFT code projects the states on free atoms' orbitals, made orthogonal by Löwdin's method, and our own script averages over energy, so counts and shares are approximate.", "A shell's centre is the mean energy of the middle 80% of its filled states, over all its element's atoms, and its marks are the means around their 10% and 90% points. Its count includes its share of the bonds, so a formally empty shell has one too.", "Energies are from the Fermi level, and states are counted down to −17 eV. A shell may have gaps between its marks, so its centre is a mean and needn't be a level. Weight in a distant band can pull a mark far out, and the centre too.", "Densities of states are of both spins, and are converged to about 5%, except beside narrow peaks and in dips. Those at the Fermi level are averaged over about 0.1 eV, so beside a steep edge they take in its tail.", "The rest of the states lies in shells that aren't named, such as most elements' outer s, or in no orbital, as between the atoms. Most metals' empty p shells aren't projected on, so their neighbours' counts and shares take in part of that weight.", "The d shell of Y is wide enough to take in part of the neighbours' states, so its weight in the filled states and at the Fermi level can be too high.", "These states are calculated without spin–orbit coupling, which would split Se 4p."], "values": {"filled_shells": {"Y 4d": {"electrons_per_atom": 2.1, "centre_eV": null, "lower_mark_eV": null, "upper_mark_eV": -0.4}, "P 3p": {"electrons_per_atom": 3.9, "centre_eV": -3.45, "lower_mark_eV": -4.7, "upper_mark_eV": -2.8}, "Se 4p": {"electrons_per_atom": 4.6, "centre_eV": -5.02, "lower_mark_eV": -6.1, "upper_mark_eV": -3.9}, "S 3p": {"electrons_per_atom": 4.7, "centre_eV": -5.27, "lower_mark_eV": -6.2, "upper_mark_eV": -4.0}}, "states_at_the_fermi_level_per_eV_per_atom": 0.29, "mean_states_per_eV_per_atom_in_ranges_from_the_fermi_level": {"−1.5 to 0 eV": 0.2, "−0.3 to 0 eV": 0.32, "0 to 0.3 eV": 0.31, "0 to 1.5 eV": 0.49}, "shares_at_the_fermi_level_percent": {"Y 4d": 83, "S 3p": 5, "P 3p": 4, "Se 4p": 1, "the rest": 7}, "states_at_the_fermi_level_per_eV_per_atom_of_its_element": {"Y 4d": 0.48, "P 3p": 0.057, "Se 4p": 0.066, "S 3p": 0.058}}, "structure": {"cell": {"a": 7.96, "c": 19.404}, "sites": [["Y", "6c", 0, 0, 0.2469], ["Y", "18h", 0.1606, 0.8394, 0.0841], ["P", "9d", 0.5, 0, 0.5], ["Se", "3b", 0, 0, 0.5], ["S", "3a", 0, 0, 0], ["S", "9e", 0.5, 0, 0]], "relaxed_in": "r²SCAN", "starting_structure": "a calculated one from the Alexandria database"}, "ground_state": {"method": "r²SCAN", "program": "our DFT code", "energy_above_hull_meV_per_atom": 8, "magnetic_order": "none"}, "notes_on_the_results": {"notes": ["Part of Y 4d lies far down, among the s bands, which pull its lower mark down to −10.5 eV, and can pull its centre too, which comes out at −3.97 eV, so neither is given as a value.", "Within 1.5 eV of the Fermi level the density of states, per eV and atom and averaged over about 0.1 eV, is highest (0.72) at +1.30 eV. Within 1.5 eV of the Fermi level it is lowest (0.062) at the lower end of that range."]}, "run_times": {"this_property": ["Our DFT code, r²SCAN single point with density of states (16 atoms, 6×6×6 k-mesh, 10×10×10 k-mesh for the density of states): 26 s on 16 vCPUs (AMD EPYC)."]}}